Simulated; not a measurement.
{"property": "binding energies and charge levels of a defect pair", "host": "wurtzite GaN", "formula": "GaN", "space_group": "P6_3mc", "defect": "Al on a site of Ga next to S on a site of N", "symbol": "Al_Ga–S_N", "method": "The defects' values and the gaps are calculated by DFT, and not measured. The main ones are the hybrid HSE06's, with r²SCAN's beside them where those were obtained. The program is the DFT code, a plane-wave PAW code, at 420 eV, with one mean-value k-point in each supercell. In every functional the cell is held at r²SCAN's lattice, and the host's sites and the distances between them are r²SCAN's. At each charge r²SCAN relaxed many starts in the small cell (sites, bonds made or broken, spins and random moves), and the best of those in the main cell. HSE06 then relaxed the best few at the charges that might be stable, with further starts where a carrier might settle on one atom. Charged cells have Kumagai and Oba's correction (Phys. Rev. B 89, 195205), by our own code, with the static permittivity. Band edges are the perfect crystal's in the same functional, a hybrid's from a coarse mesh plus r²SCAN's change to a fine one, and they aren't shifted to the measured gap. As a check of the size, r²SCAN's lowest structures were relaxed again in the large cell. There is no spin–orbit coupling, dispersion term or vibrational energy. Each run's spin is collinear and fixed. Open shells with no net spin were tried only on dangling bonds in a covalent crystal, or where some moments had turned over by themselves. Holes on separate anions were mostly tried only with parallel spins, so their net spin is undecided.", "known_error": "Against 60 measured levels of pairs, most of them in Si and none a deep one in an oxide, this method's HSE06 missed by 0.09 eV on average and by at most 0.42, so close levels or spins may be in the wrong order, and 14 of the 60 came out metastable or at or beyond a band's edge. Against 18 measured binding energies HSE06 missed by 0.21 eV on average and by at most 0.74, nearly always binding too strongly. Other functionals' values weren't checked against measurements. Levels in wide-gap oxides and nitrides are probably less sure, since they move with the share of exact exchange. The large cell moved about 95% of r²SCAN's levels and bindings by 0.09 eV or less, though it tends to move a layered host's further. Searching 61 defects again, with three times the random moves, found a lower state in HSE06 for 5 of them, by 0.2 to 0.5 eV, and at 7 of 183 stable charges.", "definitions": "The two parts are nearest neighbours of their kinds of site, and an interstitial lies beside its partner or on an atom beside it. A binding energy is the separate parts' energy less the pair's, so it's positive where they attract. At a fixed charge the parts share it in the cheapest way that their counted states allow, which may leave a hole (h⁺) or an electron (e⁻) to the crystal. At a given Fermi level each has its own stable charge, and electrons come and go at that level. A neutral defect is the lowest of its neutral state and its charged ones with their carriers given to the crystal, at the band's edge or self-trapped. Each charge has the lowest sites, shape and spin that were found for it, so a level may join states on unlike sites. Levels are thermodynamic. Stable charges, structures and unlabelled values are HSE06's. A level at or just beyond an edge is of a localised state, and may lie inside the real gap, above all where HSE06's is too narrow. Another functional's values are for the same charges, from its own valence band, and may lie outside its own gap. They're left out where no such state was obtained in it, or its lowest isn't counted. A state isn't counted if a carrier has over 30% of its weight spread on the far half of the atoms, so shallow, hydrogen-like levels are missing, and such a donor or acceptor shows as charged across the gap. Nor is one in which the host breaks down at an extreme charge, by joining its anions with more holes than the parts bring or by further atoms leaving their sites, though most that have a milder charge's shape do count, as do most pairs with v_O at +2. Such states weren't searched in full. A state's energy is its cell's less the perfect cell's, with its electrons exchanged at the valence band's top and no reservoir for its atoms. Its nearest atoms are in Å from its middle. An atom's moment is the spin in its share of the cell, which can be a neighbour's dangling bond's. A small v is a vacancy.", "notes_with_values_in_HSE06_unless_they_name_another_method": [], "band_gap_eV": {"HSE06": 3.2, "r2SCAN": 2.35}, "binding_energies": {"at_fixed_charge": [{"reaction": "Al_Ga(0) + S_N(+1) → Al_Ga–S_N(+1)", "binding_eV": {"HSE06": -0.07, "r2SCAN": -0.09, "r2SCAN_in_the_large_cell": -0.09}}], "by_fermi_level_in_HSE06": [{"fermi_level": "the valence band's top", "reaction": "Al_Ga(0) + S_N(+1) → Al_Ga–S_N(+1)", "binding_eV": {"HSE06": -0.07}}, {"fermi_level": "mid-gap", "reaction": "Al_Ga(0) + S_N(+1) → Al_Ga–S_N(+1)", "binding_eV": {"HSE06": -0.07}}, {"fermi_level": "the conduction band's bottom", "reaction": "Al_Ga(0) + S_N(+1) → Al_Ga–S_N(+1)", "binding_eV": {"HSE06": -0.07}}], "between_neutral_defects_in_HSE06": {"binding_eV": {"HSE06": -0.07}, "with_their_carriers_in_the_crystal": ["Al_Ga–S_N(+1)", "S_N(+1)"]}, "further_apart_in_r2SCAN": {"charge": 1, "about": "Some pairings beyond nearest neighbours, on the nearest pair's kinds of site, each relaxed once at its spin, with no search. A negative energy means that it's bound more strongly.", "pairings": [{"sites_apart_Å": 3.23, "energy_above_the_nearest_pair_eV": {"r2SCAN": -0.07}}, {"sites_apart_Å": 3.73, "energy_above_the_nearest_pair_eV": {"r2SCAN": -0.09}}, {"sites_apart_Å": 3.74, "energy_above_the_nearest_pair_eV": {"r2SCAN": -0.1}}, {"sites_apart_Å": 4.54, "energy_above_the_nearest_pair_eV": {"r2SCAN": -0.11}}]}}, "stable_charges_in_HSE06": [1], "charge_transition_levels": [], "parts_alone": {"Al_Ga": {"stable_charges_in_HSE06": [0], "charge_transition_levels": []}, "S_N": {"stable_charges_in_HSE06": [1], "charge_transition_levels": []}}, "states": [{"method": "HSE06", "charge": 1, "stable_for_fermi_levels_eV": [0.0, 3.2], "net_spin_μB": 0, "structure": "One Al lies 0.38 Å from a 4-fold site of Ga, with 3 N at 1.86 Å and 1 S at 2.26 Å. One S lies on a 4-fold site of N, with 1 Al at 2.26 Å and 3 Ga at 2.26 Å. Those two atoms are 2.26 Å apart.", "energy_eV": {"HSE06": 2724.009}, "of_which_Kumagai_Oba_correction_eV": 0.191, "nearest_atoms": ["Al 0.00 0.00 -1.13", "S 0.00 0.00 1.13", "N -1.58 -0.91 -1.44", "N 1.59 -0.92 -1.44", "N 0.00 1.83 -1.44", "Ga -1.83 -1.05 1.93", "Ga 0.00 2.11 1.93", "Ga 1.83 -1.05 1.93"], "next_state_found": {"method": "HSE06", "higher_by_eV": {"HSE06": 0.05}, "net_spin_μB": 0, "structure": "One S lies on a 4-fold site of N, with 1 Al at 2.24 Å and 3 Ga at 2.26 to 2.27 Å. One Al lies 0.31 Å from a 4-fold site of Ga, with 3 N at 1.85 to 1.86 Å and 1 S at 2.24 Å. Those two atoms are 2.24 Å apart."}}], "search": {"charges_tried": [-1, 0, 1, 2, 3], "r2SCAN_relaxations_in_the_small_cell": 226, "r2SCAN_relaxations_in_the_main_cell": 8, "HSE06_relaxations": 2}, "host_crystal": {"lattice": "relaxed in r²SCAN", "primitive_cell_Å": ["3.1830 0.0000 0.0000", "-1.5915 2.7566 0.0000", "0.0000 0.0000 5.1833"], "atoms_Å": ["Ga 0.0000 1.8377 0.0001", "Ga 1.5915 0.9189 2.5917", "N 0.0000 1.8377 1.9530", "N 1.5915 0.9189 4.5447"], "static_permittivity_in_r2SCAN_xx_yy_zz": [9.6, 9.6, 10.6], "supercells": {"small": {"atoms": 72, "nearest_image_Å": 9.9}, "main": {"atoms": 156, "nearest_image_Å": 12.6, "matrix": [[3, -1, 1], [-2, -3, 2], [1, -2, -2]], "k_point": [0.23, 0.27, 0.25]}, "large": {"atoms": 312, "nearest_image_Å": 16.4}}}, "run_times": ["search of many r²SCAN relaxations, four at a time, in the small cell, 8 runs (72 atoms): 372 to 1,285 s each on 16 vCPUs (AMD EPYC).", "r²SCAN relaxation, in the main cell, 14 runs: 49 to 220 s each on 8 vCPUs (AMD EPYC, Intel Xeon).", "HSE06 band edges, in the primitive cell (4 atoms): 11 s on 32 vCPUs (AMD EPYC).", "r²SCAN band edges, in the primitive cell, 2 runs (4 atoms): 6 to 9 s each on 32 vCPUs (AMD EPYC).", "HSE06 relaxation, in the main cell, 3 runs: 6 s each on one H100.", "r²SCAN relaxation, in the large cell: 58 s on 32 vCPUs (AMD EPYC).", "r²SCAN relaxation, in the large cell: 6 s on one H100."]}